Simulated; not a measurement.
{"title": "H₂O breaking the Si–Si chain bond of (*Si)(*SiH)Si(OH)₂, with NH₃ as the proton's relay, on Si(110), with one H on each top Si atom (after 1 H₂O)", "sort": "cleavage of a chain bond", "process": "chemical etching, by neutral molecules or atoms in a vacuum, with no ions, light or solvent", "equation": "(*Si)(*SiH)Si(OH)₂ + H₂O(g) + NH₃(g) → (*Si)Si(OH)₃ + *SiH₂ + NH₃(g)", "notation": "A star marks an atom that is bound to the rest of the solid, a dot a dangling bond, and (g) one molecule or atom in the gas.", "surface": "Si(110), with one H on each top Si atom. On the reacting Si atom, OH took the place of H. The surface had already been through (*Si)(*SiH)₂Si(OH) + H₂O(g) → (*Si)(*SiH)Si(OH)₂ + *SiH₂. Each earlier step gave the lowest such product that a search found, whatever its barrier.", "molecules": ["H₂O, water", "NH₃, ammonia"], "series": [{"series": "A molecule breaks one of a surface atom's bonds (the etchant: H₂O; the surface: Si(110), with one H on each top Si atom; the site: 1; the bond: to *SiH (a chain bond); the atom's end groups: (OH)₂; the atom's bonds to the solid: 2; the earlier steps: 1 × H₂O)", "what_changes": "the proton's relay", "here": "NH₃"}, {"series": "A molecule breaks one of a surface atom's bonds (the etchant: H₂O; the proton's relay: NH₃; the surface: Si(110), with one H on each top Si atom; the site: 1; the atom's end groups: (OH)₂; the atom's bonds to the solid: 2; the earlier steps: 1 × H₂O; the kind of bond: one to the solid)", "what_changes": "the bond", "here": "to *SiH (a chain bond)"}, {"series": "A molecule breaks one of a surface atom's bonds (the etchant: H₂O; the proton's relay: NH₃; the atom's end groups: (OH)₂; the atom's bonds to the solid: 2; the earlier steps: 1 × H₂O; the kind of bond: one to the solid)", "what_changes": "the surface and its site, and where an atom has unlike bonds the one that breaks", "here": "Si(110), with one H on each top Si atom; site 1; (*Si)(*SiH)Si(OH)₂; bond to *SiH (a chain bond)"}, {"series": "A molecule breaks one of a surface atom's bonds (the etchant: H₂O; the proton's relay: NH₃; the surface: Si(110), with one H on each top Si atom; the site: 1; the atom's end groups at first: (OH); the kind of bond: one to the solid; the earlier steps' gas: H₂O)", "what_changes": "the number of earlier steps on that atom, and where an atom has unlike bonds the one that breaks", "here": "1, (*Si)(*SiH)Si(OH)₂, bond to *SiH (a chain bond)"}], "method": {"slab": "The slab was cut from the bulk crystal, with 5 atomic layers and an H-capped back. The lowest layer and its H are held. For this record DFT relaxed all but the 24 held atoms of the slab's 88 (Si₆₀H₂₆O₂), in a periodic cell of 11.53 by 10.87 Å at 90° (1.25 nm²) that is 27.5 Å high. The cell's sides and the held atoms' places were set beforehand, with our DFT code, another plane-wave PAW code.", "dft": "Plane-wave PAW DFT in VASP 6.6.1, with a cutoff of 500 eV, a 2×2 mesh of k-points shifted from Γ by 0.5 and 0.5 of a step, Gaussian smearing of 0.01 eV and a dipole correction. Each gas is one molecule in a box, at the same cutoff. The PAW datasets are VASP's H_GW, N_GW_new, O_GW_new and Si, whose projectors are applied in real space on slabs. Structures were converged on r²SCAN+rVV10's own forces, to 0.03 eV/Å unless a doubt says otherwise, by our optimiser, in which a learned potential only chooses the next point. Each energy is then a single point from a fresh start, with its total moment held at a whole number. Where a closed shell on a slab had orbitals that polarise easily, or a narrow gap, a start with opposed moments was tried too, and a triplet if that won, if the gap was narrow or, in r²SCAN+rVV10, if one atom had filled and empty levels close together. A molecule with a small gap was tried at other total moments. Other methods began from r²SCAN+rVV10's moments, and on a slab kept an open shell's total. The lowest state is given, and that search can miss a lower one. The values in HSE06-D3(BJ), rev-vdW-DF2 and RPBE are such single points on r²SCAN+rVV10's structures, and not those methods' own minima or saddles. RPBE has no dispersion term, so can put a state that dispersion binds, as it does a large adsorbed molecule, far too high. Short launches in RPBE start each run, seed its spins, and print the charges of r²SCAN+rVV10's orbitals, which they then hold still. Their energies and forces, of which VASP can warn, aren't used. HSE06's exact exchange is on VASP's coarser grid (PRECFOCK = Fast), which by an estimate puts about 1% of such cases off by 0.02 to 0.05 eV, or over 10% of a small value.", "search": "Paths were searched with the potential PET-MAD (PET-MAD-S 1.6, learned from r²SCAN without spin), with D3(BJ) added. From 1 choice of reacting atoms it relaxed 193 poses with the bonds half made, tried to climb from 32 of them to saddles, and drove the bonds from 42 other starts, and found 1 path. One of the lowest paths was then tried in DFT. Each saddle has a negative curvature in DFT, and was followed down on both sides. A lower path, or another reaction altogether, may exist. Any barrier between the gas and the path's start wasn't searched for in DFT. Beside those counts, a second search from 32 new starts, with another learned potential, offered DFT no further path. The lowest product was also sought by a second search, from new starts. Adsorbed forms were then sought again, by 234 relaxations on PET-MAD, this time also keeping those in which a proton passes to a base. DFT relaxed none of the new forms.", "clusters": "A value “on a cluster” is the slab's in HSE06-D3(BJ), plus the named method's less HSE06-D3(BJ)'s on H27NO3Si12, which is cut from each structure around the reacting atoms, with H on its 16 cut bonds. A gas is its own cluster. Those runs are PySCF's, all-electron and scalar-relativistic (X2C), with density fitting and no counterpoise correction. The functionals are in x2c-TZVPPall with added diffuse functions, and the VV10 and rVV10 terms are evaluated on densities that were converged without them. Whatever the cluster leaves out, such as most of a molecule's binding by dispersion, stays the hybrid's. As a test of the cut, the change from r²SCAN+rVV10 to HSE06-D3(BJ) in the reaction energy differs by 0.03 eV between cluster and slab, or 8% of that value. In six steps of deposition, ωB97M-V's values on a cluster lay a mean 0.07 eV (6%) from its values on the whole slab in our DFT code, mostly binding more, and 0.19 eV (25%) for one adsorption.", "zero_point_terms": "They are harmonic, from the vibrations of 18 atoms at and around the reacting bonds, with all the others held. DFT's are from central differences of 0.03 Å, which soften the turning of an X–H, so that a free H₂'s or HF's reads up to about 200i cm⁻¹. "}, "known_errors": ["Where 17 saddles from the same search were set against experiments, mostly for small molecules on silicon and metals, r²SCAN+rVV10's energy from the gas was off by 0.38 eV on average (70% of their mean size), and too low in 16. Against seven measured activation energies of eliminations from silanes, halodisilanes and germanes in the gas, r²SCAN+rVV10 with zero-point terms was off by 0.18 eV on average (8%), and missed our mark on the changes between like reactions (0.28 eV off, or about 100% of their mean size). On those molecules ωB97M-V (7%) and CCSD(T) (5%) met our marks. The highest step of one atom's removal didn't predict the measured activation energies of eight whole etches of Si and SiO₂, and missed our mark. Three of those, all by halogens or their atoms, had a stage for which no path to a stable product was found, and the other five were off by 0.8 eV on average (about 80%). These checks, and any counts of repeated searches, are from calculations in our DFT code, another code. The quickest 26 of 28 steps that were searched afresh in both codes had the same sort of outcome, though in one a search found only a part of the path. Their r²SCAN+rVV10 barriers and other energies differed by a mean 0.018 eV (under 2%), and by at most 0.05 eV but for two reaction energies (0.13 and 0.28 eV), whose searches probably found different products. The other 2 weren't compared.", "In a random 44 steps with a whole barrier, a harder search from another seed moved that by a mean 0.04 eV (3%), and lowered no highest saddle by over 0.05 eV, but in two it found only a barrier 0.3 or 0.5 eV (5 or 48%) higher. Of eight with a partial or stray path, it lowered one by 1.05 eV (75% of those barriers' mean). Of 11 with no barrier, it gave a saddle in one. ", "Energies are electronic ones, extrapolated to no smearing, with no zero-point, thermal or entropy terms and no spin–orbit coupling. They hold for this slab and coverage, and the slab's size wasn't varied for this case.", "A lower adsorbed form may still lie nearby. ", "A surface that earlier steps prepared may not be in its lowest form. ", "An earlier step can leave the site far uphill, by up to 4 eV on diamond and SiC and about 1 eV on H-ended (110) faces of Si and Ge. The next step can relieve that strain, which may then be half or more of its reaction energy."], "doubts": ["Some of these results are doubtful; see the notes after them."], "reacting_bonds": {"mechanism_searched": "The reacting Si atom gains OH, and the Si atom from which it parts gains H. The proton goes by way of NH₃, which takes it and gives up one of its own.", "site_and_mechanism": "by a relay", "bonds_to_form": ["Si49–O89", "N92–H90", "Si58–H93"], "bonds_to_break": ["O89–H90", "N92–H93", "Si49–Si58"]}, "outcome": "Three saddles were found on the path.", "values": [{"quantity": "barrier, for a later part of the step, with further reactions", "definition": "The energy of saddle 2 less that of intermediate 1. It's the path's largest rise from a minimum to a later saddle. It isn't that of the equation as written, since other bonds have changed too (in intermediate 1, Si46–Si49 parted).", "eV": {"r²SCAN+rVV10": 1.61, "HSE06-D3(BJ)": 1.55, "rev-vdW-DF2": 1.54, "RPBE": 2.0, "ωB97M-V on a cluster": 1.65}, "agreement": "The slab's 3 methods with dispersion span 0.07 eV, or 4% of r²SCAN+rVV10's value.", "zero_point_term_to_add_eV": {"r²SCAN+rVV10": -0.06}}, {"quantity": "saddle's energy from the gas, for a later part of the step", "definition": "The energy of saddle 2 less that of the reactants apart. It's negative where the saddle lies below the gas's level. Another of the path's saddles or minima, which is less sure or has reacted further, would give 0.53 eV in HSE06-D3(BJ).", "eV": {"r²SCAN+rVV10": 0.4, "HSE06-D3(BJ)": 0.47, "rev-vdW-DF2": 0.43, "RPBE": 1.45, "ωB97M-V on a cluster": 0.55}, "agreement": "The slab's 3 methods with dispersion agree on the sign, and span 0.07 eV, or 17% of r²SCAN+rVV10's value. RPBE, without dispersion, has the same sign as r²SCAN+rVV10.", "zero_point_term_to_add_eV": {"r²SCAN+rVV10": 0.17}}, {"quantity": "reverse barrier, for a part of the step, with further reactions", "definition": "The energy of saddle 1 less that of intermediate 1. It's the largest such rise on the way back from the path's end. It isn't that of the equation as written, since other bonds have changed too (in saddle 1, Si46–Si49 parted or parting; in intermediate 1, Si46–Si49 parted).", "eV": {"r²SCAN+rVV10": 1.58, "HSE06-D3(BJ)": 1.61, "rev-vdW-DF2": 1.41, "RPBE": 1.25, "ωB97M-V on a cluster": 1.68}, "agreement": "The slab's 3 methods with dispersion span 0.20 eV, or 13% of r²SCAN+rVV10's value.", "zero_point_term_to_add_eV": {"r²SCAN+rVV10": -0.1}}, {"quantity": "adsorption energy", "definition": "The energy of the adsorbed complex less that of the reactants apart. It's negative where the gas binds, before it reacts. Only places near the reacting sites were searched.", "eV": {"r²SCAN+rVV10": -1.01, "HSE06-D3(BJ)": -0.97, "rev-vdW-DF2": -0.97, "RPBE": -0.43, "ωB97M-V on a cluster": -0.89}, "agreement": "The slab's 3 methods with dispersion agree on the sign, and span 0.04 eV, or 4% of r²SCAN+rVV10's value. RPBE, without dispersion, has the same sign as r²SCAN+rVV10.", "zero_point_term_to_add_eV": {"r²SCAN+rVV10": 0.16}}, {"quantity": "reaction energy", "definition": "The energy of the products apart less that of the reactants apart. It's negative where the step releases energy. The surface after was relaxed from this path's end, and may not be in its lowest form.", "eV": {"r²SCAN+rVV10": -0.34, "HSE06-D3(BJ)": -0.19, "rev-vdW-DF2": -0.21, "RPBE": 0.44, "ωB97M-V on a cluster": -0.5}, "agreement": "The slab's 3 methods with dispersion agree on the sign, and span 0.15 eV, or 44% of r²SCAN+rVV10's value. RPBE, without dispersion, has the opposite sign to r²SCAN+rVV10.", "zero_point_term_to_add_eV": {"r²SCAN+rVV10": 0.03}}, {"quantity": "reaction energy before anything leaves", "definition": "The energy of the path's end less that of the reactants apart.", "eV": {"r²SCAN+rVV10": -0.48, "HSE06-D3(BJ)": -0.32, "rev-vdW-DF2": -0.34, "RPBE": 0.53, "ωB97M-V on a cluster": -0.59}, "agreement": "The slab's 3 methods with dispersion agree on the sign, and span 0.16 eV, or 33% of r²SCAN+rVV10's value. RPBE, without dispersion, has the opposite sign to r²SCAN+rVV10.", "zero_point_term_to_add_eV": {"r²SCAN+rVV10": 0.07}}, {"quantity": "desorption energy of what leaves", "definition": "The energy of the products apart less that of the path's end. It includes the surface's relaxation afterwards, and no barrier to it was searched for.", "eV": {"r²SCAN+rVV10": 0.13, "HSE06-D3(BJ)": 0.13, "rev-vdW-DF2": 0.13, "RPBE": -0.09, "ωB97M-V on a cluster": 0.1}, "agreement": "The slab's 3 methods with dispersion agree on the sign, and span 0.00 eV, or 0% of r²SCAN+rVV10's value. RPBE, without dispersion, has the opposite sign to r²SCAN+rVV10.", "zero_point_term_to_add_eV": {"r²SCAN+rVV10": -0.04}}], "notes": ["A separate search over sites and conformers found no product of this equation alone that lies more than 0.05 eV below this path's.", "No rate is given, since the barrier or the vibrations that were calculated don't support one."], "states": {"about": "All of these are r²SCAN+rVV10's, unless a key names another method. An atom's number is its place in the cell, and a bonded neighbour is any atom within about 1.3 times the sum of the covalent radii, which at a saddle can be a mere contact. Energies count from the surface before the step, with any arriving gas far away. An imaginary wavenumber is from DFT's curvature along a direction that the optimiser's model gave, so its size is roughly a lower limit. Stiff vibrations are the harmonic ones above 1300 cm⁻¹, of the atoms around the reacting bonds alone. A slab's gap and edges are those of the whole thin slab at its k-points, surface states and underside included, so they aren't the material's own. Those points omit Γ, so they can overstate even the slab's gap, and serve only to compare states. Where a molecule has no bound empty level, its LUMO is a state of its box. The dipole is the whole cell's, and is positive where its positive end is on top. Bader's charges are left out where their basins were doubtful, and on a slab with covalent bonds between like atoms, where their signs can mislead. Hirshfeld's are on another scale, and are usually several times smaller. ", "in_order": [{"state": "the surface before the step", "is": "a minimum", "lengths_Å": {"Si49–Si58": 2.37}, "stiff_vibrations_per_cm": [2089, 2143, 3754, 3783], "bonded_neighbours_Å": {"Si49": "O84 1.66, O86 1.67, Si58 2.37, Si46 2.41", "Si58": "H81 1.50, Si51 2.35, Si40 2.36, Si49 2.37"}, "hirshfeld_charges_e": {"Si49": 0.29, "Si58": 0.06}, "gap_eV": {"r²SCAN+rVV10": 2.04, "HSE06-D3(BJ)": 2.48}, "band_edges_from_the_vacuum_eV": {"r²SCAN+rVV10": {"highest_filled": -5.18, "lowest_empty": -3.14}, "HSE06-D3(BJ)": {"highest_filled": -5.43, "lowest_empty": -2.95}}, "dipole_e_Å": 0.07}, {"state": "the first arriving gas", "is": "a molecule of H₂O", "lengths_Å": {"O89–H90": 0.96}, "stiff_vibrations_per_cm": [1629, 3778, 3882], "bonded_neighbours_Å": {"O89": "H90 0.96, H91 0.96", "H90": "O89 0.96"}, "hirshfeld_charges_e": {"O89": -0.31, "H90": 0.15}, "homo_lumo_gap_eV": {"r²SCAN+rVV10": 7.19, "HSE06-D3(BJ)": 7.95}}, {"state": "the second arriving gas", "is": "a molecule of NH₃", "lengths_Å": {"N92–H93": 1.01}, "stiff_vibrations_per_cm": [1663, 1665, 3449, 3570, 3574], "bonded_neighbours_Å": {"N92": "H94 1.01, H93 1.01, H95 1.01", "H93": "N92 1.01"}, "hirshfeld_charges_e": {"N92": -0.3, "H93": 0.1}, "homo_lumo_gap_eV": {"r²SCAN+rVV10": 6.21, "HSE06-D3(BJ)": 6.75}}, {"state": "the adsorbed complex", "is": "a minimum off the path, the lowest that was found with the gas whole, which may lie at another site", "energy_eV": -1.01, "lengths_Å": {"N92–H90": 1.71, "O89–H90": 1.01, "N92–H93": 1.02, "O89–H88": 1.6, "H93–O84": 2.16}, "bonded_neighbours_Å": {"O84": "H85 0.96, Si49 1.67", "H88": "O86 1.00", "O89": "H91 0.96, H90 1.01", "H90": "O89 1.01", "N92": "H94 1.01, H95 1.01, H93 1.02", "H93": "N92 1.02"}, "hirshfeld_charges_e": {"O84": -0.27, "H88": 0.11, "O89": -0.25, "H90": 0.1, "N92": -0.22, "H93": 0.09}, "gap_eV": {"r²SCAN+rVV10": 2.03, "HSE06-D3(BJ)": 2.47}, "dipole_e_Å": 0.44}, {"state": "the path's start", "is": "a minimum", "energy_eV": -0.17, "lengths_Å": {"Si49–O89": 3.85, "N92–H90": 1.73, "Si58–H93": 4.55, "O89–H90": 1.01, "N92–H93": 1.02, "Si49–Si58": 2.34}, "other_bonds_since_the_reactants": "Si46–Si49 parted"}, {"state": "saddle 1", "is": "a saddle", "energy_eV": 0.37, "lengths_Å": {"Si49–O89": 2.55, "N92–H90": 1.7, "Si58–H93": 3.91, "O89–H90": 1.01, "N92–H93": 1.02, "Si49–Si58": 2.34}, "angles_deg": {"H90–O89–Si49": 121, "Si58–Si49–O89": 94, "O89–H90–N92": 176, "H93–N92–H90": 108, "N92–H93–Si58": 112, "Si49–Si58–H93": 91}, "bonded_neighbours_Å": {"Si49": "O86 1.61, O84 1.62, H87 1.84, Si58 2.34", "Si58": "H81 1.50, Si49 2.34, Si51 2.35, Si40 2.37", "O89": "H91 0.96, H90 1.01", "H90": "O89 1.01", "N92": "H94 1.02, H95 1.02, H93 1.02", "H93": "N92 1.02"}, "hirshfeld_charges_e": {"Si49": 0.45, "Si58": 0.07, "O89": -0.25, "H90": 0.1, "N92": -0.2, "H93": 0.1}, "gap_eV": {"r²SCAN+rVV10": 1.38, "HSE06-D3(BJ)": 1.81}, "dipole_e_Å": 0.5, "other_bonds_since_the_reactants": "Si46–Si49 parted"}, {"state": "intermediate 1", "is": "a minimum", "energy_eV": -1.21, "lengths_Å": {"Si49–O89": 1.68, "N92–H90": 1.07, "Si58–H93": 2.94, "O89–H90": 1.63, "N92–H93": 1.04, "Si49–Si58": 2.33}, "bonded_neighbours_Å": {"Si49": "O86 1.62, O84 1.66, O89 1.68, Si58 2.33", "Si58": "H81 1.52, Si49 2.33, Si51 2.34, Si40 2.35", "O89": "H91 0.97, Si49 1.68", "H90": "N92 1.07", "N92": "H94 1.02, H95 1.02, H93 1.04, H90 1.07", "H93": "N92 1.04"}, "hirshfeld_charges_e": {"Si49": 0.4, "Si58": 0.03, "O89": -0.26, "H90": 0.12, "N92": -0.05, "H93": 0.13}, "gap_eV": {"r²SCAN+rVV10": 1.75, "HSE06-D3(BJ)": 2.16}, "dipole_e_Å": 0.91, "other_bonds_since_the_reactants": "Si46–Si49 parted"}, {"state": "saddle 2", "is": "a saddle", "energy_eV": 0.4, "lengths_Å": {"Si49–O89": 1.68, "N92–H90": 1.05, "Si58–H93": 2.22, "O89–H90": 1.66, "N92–H93": 1.06, "Si49–Si58": 3.25}, "angles_deg": {"H90–O89–Si49": 113, "Si58–Si49–O89": 100, "O89–H90–N92": 157, "H93–N92–H90": 103, "N92–H93–Si58": 169, "Si49–Si58–H93": 68}, "bonded_neighbours_Å": {"Si49": "O84 1.64, O86 1.64, O89 1.68, Si46 2.54", "Si58": "H81 1.53, Si40 2.32, Si51 2.34", "O89": "H91 0.97, Si49 1.68", "H90": "N92 1.05", "N92": "H94 1.02, H95 1.02, H90 1.05, H93 1.06", "H93": "N92 1.06"}, "hirshfeld_charges_e": {"Si49": 0.41, "Si58": -0.06, "O89": -0.25, "H90": 0.12, "N92": -0.07, "H93": 0.1}, "gap_eV": {"r²SCAN+rVV10": 1.52, "HSE06-D3(BJ)": 1.93}, "dipole_e_Å": 0.71}, {"state": "intermediate 2", "is": "a minimum", "energy_eV": 0.31, "lengths_Å": {"Si49–O89": 1.66, "N92–H90": 1.03, "Si58–H93": 1.98, "O89–H90": 1.83, "N92–H93": 1.18, "Si49–Si58": 3.84}}, {"state": "saddle 3", "is": "a saddle", "energy_eV": 0.31, "lengths_Å": {"Si49–O89": 1.66, "N92–H90": 1.03, "Si58–H93": 1.92, "O89–H90": 1.86, "N92–H93": 1.22, "Si49–Si58": 3.84}, "angles_deg": {"H90–O89–Si49": 109, "Si58–Si49–O89": 97, "O89–H90–N92": 155, "H93–N92–H90": 106, "N92–H93–Si58": 172, "Si49–Si58–H93": 59}, "bonded_neighbours_Å": {"Si49": "O84 1.62, O86 1.64, O89 1.66, Si46 2.55", "Si58": "H81 1.51, Si40 2.34, Si51 2.36", "O89": "H91 0.97, Si49 1.66", "H90": "N92 1.03", "N92": "H94 1.01, H95 1.02, H90 1.03, H93 1.22", "H93": "N92 1.22"}, "hirshfeld_charges_e": {"Si49": 0.43, "Si58": -0.03, "O89": -0.26, "H90": 0.12, "N92": -0.11, "H93": 0.04}, "gap_eV": {"r²SCAN+rVV10": 1.77, "HSE06-D3(BJ)": 2.24}, "dipole_e_Å": 0.54}, {"state": "the path's end", "is": "a minimum", "energy_eV": -0.48, "lengths_Å": {"Si49–O89": 1.64, "N92–H90": 1.02, "Si58–H93": 1.47, "O89–H90": 2.28, "N92–H93": 2.97, "Si49–Si58": 3.7}, "bonded_neighbours_Å": {"Si49": "O84 1.64, O86 1.64, O89 1.64, Si46 2.49", "Si58": "H93 1.47, H81 1.49, Si40 2.34, Si51 2.34", "O89": "H91 0.97, Si49 1.64", "H90": "N92 1.02", "N92": "H95 1.01, H94 1.01, H90 1.02", "H93": "Si58 1.47"}, "hirshfeld_charges_e": {"Si49": 0.43, "Si58": 0.14, "O89": -0.26, "H90": 0.08, "N92": -0.29, "H93": -0.07}, "gap_eV": {"r²SCAN+rVV10": 2.05, "HSE06-D3(BJ)": 2.48}, "dipole_e_Å": 0.14}, {"state": "the surface after the step", "is": "a minimum", "lengths_Å": {"Si49–O89": 1.65, "Si58–H93": 1.48, "Si49–Si58": 3.7}, "stiff_vibrations_per_cm": [2159, 2188, 2268, 3555, 3715, 3794], "bonded_neighbours_Å": {"Si49": "O84 1.64, O86 1.64, O89 1.65, Si46 2.46", "Si58": "H93 1.48, H81 1.49, Si40 2.34, Si51 2.34", "O89": "H91 0.96, Si49 1.65", "H93": "Si58 1.48"}, "hirshfeld_charges_e": {"Si49": 0.43, "Si58": 0.13, "O89": -0.26, "H93": -0.07}, "gap_eV": {"r²SCAN+rVV10": 2.04, "HSE06-D3(BJ)": 2.48}, "band_edges_from_the_vacuum_eV": {"r²SCAN+rVV10": {"highest_filled": -4.99, "lowest_empty": -2.94}, "HSE06-D3(BJ)": {"highest_filled": -5.25, "lowest_empty": -2.77}}, "dipole_e_Å": 0.2}, {"state": "the leaving gas", "is": "a molecule of NH₃", "lengths_Å": {"N92–H90": 1.01}, "stiff_vibrations_per_cm": [1663, 1666, 3449, 3570, 3574], "bonded_neighbours_Å": {"H90": "N92 1.01", "N92": "H90 1.01, H94 1.01, H95 1.01"}, "hirshfeld_charges_e": {"H90": 0.1, "N92": -0.3}, "homo_lumo_gap_eV": {"r²SCAN+rVV10": 6.21, "HSE06-D3(BJ)": 6.76}}]}, "structures": {"about": "Positions in Å of the reacting groups and the atoms that hold them, with the vacuum along +z. The minima and saddles are r²SCAN+rVV10's. The slab is periodic in its plane, so two bonded atoms may be printed a cell apart.", "the path's start": "Si40 7.66 6.79 12.97; Si46 5.79 2.88 13.16; Si49 6.16 4.76 16.28; Si51 9.62 4.06 14.85; Si58 7.91 5.65 15.02; H81 8.43 6.68 15.99; O84 5.75 5.43 17.66; O86 6.04 3.16 16.50; H87 4.92 4.98 15.17; O89 5.32 7.82 18.47; H90 6.07 8.49 18.42; H91 4.58 8.22 18.02; N92 7.40 9.60 18.40; H93 8.07 9.35 17.68; H94 7.89 9.59 19.28; H95 7.12 10.56 18.21", "saddle 1": "Si40 7.65 6.78 13.00; Si46 5.75 2.88 13.10; Si49 6.44 4.59 16.50; Si51 9.67 4.05 14.87; Si58 7.96 5.64 15.06; H81 8.48 6.67 16.01; O84 6.83 4.56 18.08; O86 5.96 3.07 16.26; H87 4.95 5.21 15.62; O89 5.64 6.77 17.54; H90 6.28 7.53 17.72; H91 4.83 7.18 17.20; N92 7.41 8.74 18.11; H93 8.12 8.77 17.38; H94 7.91 8.66 19.00; H95 6.97 9.66 18.12", "saddle 2": "Si40 7.71 6.79 12.93; Si46 5.80 2.68 13.36; Si49 5.95 2.94 15.88; Si51 9.62 4.18 14.76; Si58 7.68 5.50 14.85; H81 8.24 6.54 15.84; O84 7.20 3.32 16.88; O86 5.69 1.37 16.29; H87 5.11 5.18 14.76; O89 4.74 3.74 16.73; H90 5.28 5.16 17.42; H91 3.83 3.60 16.46; N92 5.92 5.98 17.56; H93 6.55 5.95 16.71; H94 6.48 5.87 18.40; H95 5.41 6.86 17.56", "saddle 3": "Si40 7.71 6.81 12.96; Si46 5.79 2.62 13.35; Si49 5.80 2.76 15.89; Si51 9.60 4.20 14.78; Si58 7.93 5.85 15.08; H81 8.93 6.85 15.59; O84 7.08 3.36 16.70; O86 5.70 1.22 16.45; H87 5.12 5.09 14.77; O89 4.58 3.56 16.69; H90 5.28 5.12 17.41; H91 3.66 3.37 16.45; N92 5.97 5.87 17.53; H93 6.65 5.86 16.52; H94 6.57 5.67 18.31; H95 5.52 6.78 17.64", "the path's end": "Si40 7.71 6.84 12.92; Si46 5.79 2.62 13.30; Si49 5.88 2.82 15.78; Si51 9.67 4.15 14.86; Si58 7.97 5.76 14.98; H81 8.42 6.78 15.97; O84 7.37 3.21 16.33; O86 5.71 1.32 16.42; H87 5.00 4.86 14.32; O89 4.83 3.79 16.59; H90 5.56 5.59 17.78; H91 3.89 3.57 16.54; N92 5.94 6.49 18.08; H93 6.63 5.33 15.44; H94 6.94 6.41 18.02; H95 5.72 6.58 19.07"}, "notes_on_the_results": {"doubts": ["The path's start lies 0.84 eV above the adsorbed complex. No path up to it was converged, so a higher saddle may lie there.", "By the path's start, Si46–Si49 parted too. The equation doesn't show that, and the energies include it.", "By the path's start Si49, O84 and O86 have already moved by over 1 Å, with Si46–Si49 parted. No saddle was located for that, and one may lie higher."]}, "run_times": ["relaxations with the learned potential PET-MAD and D3(BJ), 2 runs (85 to 88 atoms): 46 to 377 s each on 8 vCPUs (AMD EPYC).", "search for the lowest product with the learned potential PET-MAD and D3(BJ), 3 runs (88 to 95 atoms): 426 to 696 s each on 16 vCPUs (AMD EPYC).", "search for the step's paths with the learned potential PET-MAD and D3(BJ) (95 atoms): 11,502 s on 16 vCPUs (AMD EPYC).", "starts for a second search with the learned potential PET-MAD and D3(BJ) (95 atoms): 384 s on 8 vCPUs (AMD EPYC).", "searches for saddles and their ends with a learned potential, and not DFT (95 atoms): 352 s on one shared H100.", "first guesses at the step's saddles with the learned potential PET-MAD and D3(BJ) (91 atoms): 194 s on 16 vCPUs (AMD EPYC).", "relaxations with a learned potential, and not DFT (91 atoms): 45 s on one shared H100.", "checks of the proposed structures with the learned potential PET-MAD and D3(BJ) (91 atoms): 23 s on 8 vCPUs (AMD EPYC).", "search for adsorbed complexes with the learned potential PET-MAD and D3(BJ), 2 runs (95 atoms): 970 to 1,231 s each on 16 vCPUs (AMD EPYC).", "single points of a molecule or a capped cluster in HSE06-D3(BJ), ωB97M-V, r²SCAN+rVV10, in a triple-zeta basis, in PySCF, 8 runs (36 to 43 atoms): 591 to 1,151 s each on 16 vCPUs (AMD EPYC, Intel Xeon).", "single points of a molecule or a capped cluster in HSE06-D3(BJ), ωB97M-V, r²SCAN+rVV10, in a triple-zeta basis, in PySCF, 3 runs (3 to 4 atoms): 11 to 16 s each on 8 vCPUs (AMD EPYC)."]}